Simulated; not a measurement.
{"formula": "AgZn2GaSe4", "space_group": "I-42m", "property": "Seebeck coefficient against doping and temperature", "of": {"carriers": "electrons"}, "method": {"name": "Boltzmann equation at a constant relaxation time, on HSE06's bands with spin–orbit coupling, as our own script fitted them to its levels and r²SCAN's", "program": "The DFT code and BoltzTraP2 26.3.1"}, "notes": ["BoltzTraP2 interpolated the bands from 124 k-points that symmetry leaves distinct, and misses further points near the edges by about 1 meV.", "Each mass is that of one parabolic band with as many electrons and the same conductivity or Seebeck coefficient.", "The values without an axis are for grains of all orientations side by side.", "While one sign of carrier conducts, the coefficient depends on how the relaxation time changes with energy, and not on its length. The second set of values has scattering in proportion to the density of states, which in doped crystals missed measurements by more, nearly always falling short, and sometimes had the wrong sign.", "The highest power factor is sought among the dopings of 10¹⁷ to 10²¹ per cm³ that give the coefficient the carriers' own sign, and leave the Fermi level within 0.5 eV of the gap.", "Doping only moves the Fermi level in the static crystal's bands, which is crude at 10²¹ per cm³. Phonon drag and polarons are left out, and whether the crystal can be so doped or so heated isn't calculated.", "The remaining notes are on the crystal's structure and ground state.", "r²SCAN puts Cu's and Ag's filled d levels too high, so such a compound's gap is typically 0.6 to 1.1 eV too narrow, and can close."], "caution": "Some of these results are doubtful; see the notes after them.", "values": {"net_doping_per_cm3": [1e+18, 1e+19, 1e+20, 1e+21], "seebeck_coefficient_microvolt_per_K": {"300 K": [-235, -83, -22, null], "600 K": [-324, -146, -44, null], "900 K": [-380, -194, -66, null]}, "seebeck_coefficient_with_scattering_by_density_of_states_microvolt_per_K": {"300 K": [-186, -50, -5, null], "600 K": [-270, -98, -11, null], "900 K": [-321, -138, -20, null]}, "seebeck_coefficient_by_axis_microvolt_per_K": {"a": {"300 K": [-235, -83, -22, null], "600 K": [-324, -146, -44, null], "900 K": [-380, -194, -66, null]}, "c": {"300 K": [-235, -82, -22, null], "600 K": [-324, -146, -44, null], "900 K": [-380, -194, -66, null]}}, "conductivity_over_relaxation_time_1e18_per_ohm_m_s": {"300 K": [0.21, 1.9, 13, null], "600 K": [0.19, 1.8, 13, null], "900 K": [0.18, 1.7, 13, null]}, "conductivity_over_relaxation_time_by_axis_1e18_per_ohm_m_s": {"a": {"300 K": [0.2, 1.9, 13, null], "600 K": [0.19, 1.8, 13, null], "900 K": [0.18, 1.7, 13, null]}, "c": {"300 K": [0.21, 1.9, 14, null], "600 K": [0.2, 1.8, 13, null], "900 K": [0.18, 1.7, 13, null]}}, "fermi_level_above_the_conduction_band_bottom_eV": {"300 K": [0.0, 0.12, 0.47, null], "600 K": [-0.06, 0.1, 0.47, null], "900 K": [-0.15, 0.06, 0.45, null]}, "conductivity_mass_in_electron_masses": {"300 K": [0.14, 0.15, 0.21, null], "600 K": [0.15, 0.16, 0.21, null], "900 K": [0.16, 0.16, 0.22, null]}, "seebeck_mass_in_electron_masses": {"300 K": [0.13, 0.13, 0.16, null], "600 K": [0.13, 0.14, 0.16, null], "900 K": [0.14, 0.14, 0.16, null]}, "highest_power_factor_over_relaxation_time_1e10_W_per_m_K2_s": {"300 K": 1.4, "600 K": 3.9, "900 K": 7.0}, "doping_at_that_power_factor_per_cm3": {"300 K": 4e+18, "600 K": 1e+19, "900 K": 2e+19}, "seebeck_coefficient_at_that_power_factor_microvolt_per_K": {"300 K": -132, "600 K": -136, "900 K": -136}, "gap_of_these_bands_eV": 1.76}, "structure": {"cell": {"a": 5.823, "c": 11.212}, "sites": [["Ag", "2a", 0, 0, 0], ["Zn", "4d", 0, 0.5, 0.25], ["Ga", "2b", 0, 0, 0.5], ["Se", "8i", 0.2346, 0.2346, 0.3707]], "relaxed_in": "r²SCAN", "starting_structure": "a calculated one from the Materials Project"}, "ground_state": {"method": "r²SCAN", "program": "dft", "energy_above_hull_meV_per_atom": 9, "magnetic_order": "none"}, "notes_on_the_results": {"notes": ["The bands are r²SCAN's, corrected by a fit to HSE06's own levels at 39 k-points. Near the edges the fit misses a point that is left out of it by about 2 meV, on average.", "The bands have a gap of 1.76 eV, against a gap of 1.20 eV in r²SCAN with spin–orbit coupling.", "Within 0.3 eV of their bottom, the conduction bands have minima at Γ (one valley).", "A null Seebeck coefficient at one doping is where the Fermi level would lie over 0.5 eV beyond the gap, which wasn't calculated.", "The remaining notes are on the crystal's structure and ground state.", "Learned potentials relaxed some other structures of this formula and put them higher, and DFT didn't calculate them, so one may still be lower."], "on_the_method": {"known_error": "In our only tests with gaps over 1 eV in r²SCAN, on three oxides and TiCoSb, whose gaps reach 2.2 eV, it fell short of all 14 measured coefficients, typically by a third."}}, "run_times": {"this_property": ["r²SCAN+SOC single point with band energies, 4 runs (8 atoms, 75 k-points): from 12 s (bands at 16 k-points) to 26 s (bands at 58 k-points) on 16 vCPUs (AMD EPYC), summing to 78 s.", "r²SCAN+SOC single point with band energies, 3 runs (8 atoms, 75 k-points): from 28 s (bands at 4 k-points) to 31 s (bands at 3 k-points) on 4 vCPUs (AMD EPYC), summing to 88 s.", "Gaussian-process model of a hybrid's correction to the bands, 3 runs: 1 to 2 s each on 4 vCPUs (AMD EPYC), summing to 4 s.", "HSE06+SOC single point with band energies, 2 runs (8 atoms, 16 k-points, light settings): 2.6 min (bands at 15 k-points) and 3.2 min (bands at 19 k-points) on 16 vCPUs (AMD EPYC).", "BoltzTraP2, band interpolation and Boltzmann transport (8 atoms, 8 bands, 124 irreducible k-points): 7 s on 4 vCPUs (AMD EPYC).", "BoltzTraP2, band interpolation and search for valleys (8 atoms, 8 bands, 124 irreducible k-points): 9 s on 4 vCPUs (AMD EPYC).", "Together these used 2.0 vCPU-hours."]}}